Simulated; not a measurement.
{"formula": "SrAg2SiSe3S", "space_group": "P1", "property": "infrared spectrum", "method": {"name": "r²SCAN+rVV10, from the harmonic vibrations at Γ and the Born charges, with the response to a field in r²SCAN", "program": "dft", "known_error": "In our tests of r²SCAN on 200 measured infrared and Raman lines of 41 crystals, half of the frequencies were within 1.6% and nine in ten within 7%, soft ones worst, but no intensity was compared with a measurement."}, "notes": ["By symmetry, the optical modes are 21A, seen in both Raman and infrared spectra.", "Only a few kinds of bond are examined in naming a mode's motion, so it may also stretch others.", "The lines are at their harmonic, transverse frequencies. Stability away from Γ wasn't calculated. Intensities are areas, averaged over directions and for a mole of the formula as it's written. A relative one has the largest as 100. Only the main shares of the kinetic energy are given.", "The remaining notes are on the crystal's structure and ground state.", "r²SCAN+rVV10 puts Cu's and Ag's filled d levels too high, so such a compound's gap is typically 0.6 to 1.1 eV too narrow, and can close."], "values": {"infrared_active_lines": 21, "strongest_line_cm-1": 498, "its_intensity_km_per_mol": 508, "total_intensity_km_per_mol": 1933, "highest_polar_longitudinal_frequency_cm-1": 519, "lines": [{"frequency_cm-1": 42, "symmetry": "A", "relative_intensity": 1, "raman_active": true, "kinetic_energy": "Ag 36%, Se 35%, Sr 28%"}, {"frequency_cm-1": 44, "symmetry": "A", "relative_intensity": 0, "raman_active": true, "kinetic_energy": "Ag 49%, Se 30%, Sr 19%"}, {"frequency_cm-1": 48, "symmetry": "A", "relative_intensity": 1, "raman_active": true, "kinetic_energy": "Ag 40%, Sr 32%, Se 18%"}, {"frequency_cm-1": 59, "symmetry": "A", "relative_intensity": 0, "raman_active": true, "kinetic_energy": "Ag 97%"}, {"frequency_cm-1": 64, "symmetry": "A", "relative_intensity": 4, "raman_active": true, "kinetic_energy": "Ag 79%"}, {"frequency_cm-1": 84, "symmetry": "A", "relative_intensity": 33, "raman_active": true, "kinetic_energy": "Sr 37%, Ag 27%, Se 27%"}, {"frequency_cm-1": 93, "symmetry": "A", "relative_intensity": 4, "raman_active": true, "kinetic_energy": "Ag 57%, Se 21%"}, {"frequency_cm-1": 104, "symmetry": "A", "relative_intensity": 19, "raman_active": true, "kinetic_energy": "Se 46%, Sr 40%"}, {"frequency_cm-1": 120, "symmetry": "A", "relative_intensity": 11, "raman_active": true, "kinetic_energy": "Se 64%, Sr 26%"}, {"frequency_cm-1": 121, "symmetry": "A", "relative_intensity": 18, "raman_active": true, "kinetic_energy": "Se 50%, Sr 44%"}, {"frequency_cm-1": 133, "symmetry": "A", "relative_intensity": 2, "raman_active": true, "kinetic_energy": "Se 54%, S 24%"}, {"frequency_cm-1": 154, "symmetry": "A", "relative_intensity": 0, "raman_active": true, "kinetic_energy": "Se 89%"}, {"frequency_cm-1": 157, "symmetry": "A", "relative_intensity": 0, "raman_active": true, "kinetic_energy": "Se 52%, S 21%, Ag 19%"}, {"frequency_cm-1": 164, "symmetry": "A", "relative_intensity": 3, "raman_active": true, "kinetic_energy": "Se 71%, Ag 19%"}, {"frequency_cm-1": 185, "symmetry": "A", "relative_intensity": 12, "raman_active": true, "kinetic_energy": "Se 56%, S 34%"}, {"frequency_cm-1": 202, "symmetry": "A", "relative_intensity": 9, "raman_active": true, "kinetic_energy": "Se 67%, Ag 26%"}, {"frequency_cm-1": 255, "symmetry": "A", "relative_intensity": 16, "raman_active": true, "kinetic_energy": "S 78%"}, {"frequency_cm-1": 268, "symmetry": "A", "relative_intensity": 1, "raman_active": true, "kinetic_energy": "Se 43%, S 40%, Si 16%"}, {"frequency_cm-1": 403, "symmetry": "A", "relative_intensity": 76, "raman_active": true, "kinetic_energy": "Si 83%, Se 17%"}, {"frequency_cm-1": 411, "symmetry": "A", "relative_intensity": 69, "raman_active": true, "kinetic_energy": "Si 82%, Se 18%"}, {"frequency_cm-1": 498, "symmetry": "A", "relative_intensity": 100, "raman_active": true, "kinetic_energy": "Si 60%, S 39%", "motion": "stretches Si–S"}]}, "structure": {"cell": {"a": 6.233, "b": 6.305, "c": 6.322, "alpha": 104, "beta": 111.96, "gamma": 112.37}, "sites": [["Ag", "1a", 0, 0, 0], ["Ag", "1a", -0.0006, 0.4004, 0.3718], ["Sr", "1a", 0.4974, 0.1866, 0.6751], ["Si", "1a", 0.511, 0.6871, 0.1769], ["Se", "1a", 0.1223, 0.3383, 0.8258], ["Se", "1a", 0.4977, 0.0355, 0.1466], ["Se", "1a", 0.5112, 0.6632, 0.5309], ["S", "1a", 0.8655, 0.7065, 0.1944]], "relaxed_in": "r²SCAN+rVV10", "starting_structure": "a calculated one from the Open Quantum Materials Database"}, "ground_state": {"method": "r²SCAN+rVV10", "program": "dft", "energy_above_hull_meV_per_atom": 17, "magnetic_order": "none"}, "notes_on_the_results": {"notes": ["The Born charges, as means over directions and each element's atoms, are 1.13 for Ag, 2.70 for Sr, 2.72 for Si, −1.87 for Se and −2.06 for S. A line's dipole needn't follow from the mean Born charges, since their principal values run from 0.54 to 1.55 for Ag, from −2.52 to −1.28 for Se and from −2.88 to −1.50 for S."]}, "run_times": {"this_property": ["r²SCAN+rVV10 finite-difference Γ-point phonons with their ground state (8 atoms, 5×5×5 k-mesh): 3.3 min on 16 vCPUs (AMD EPYC).", "r²SCAN DFPT permittivity and Born charges with their ground state (8 atoms, 5×5×5 k-mesh, further k-points of its own for the field's response): 65 s on 16 vCPUs (AMD EPYC).", "Together these used 71 vCPU-minutes."]}}